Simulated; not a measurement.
{"formula": "Si2ON2", "space_group": "Cmc2_1", "property": "point defect", "of": {"defect": "N on Si's site"}, "method": {"name": "HSE06 supercell at one k-point, with the atoms relaxed from where r²SCAN left them after a search in PBEsol, and corrected for its size, with r²SCAN's changes of energy in a larger supercell of 160 atoms", "program": "VASP 6.6.1, with our DFT code for the band gap and the permittivities, and pydefect 0.10.1 for the correction", "known_error": "This sort of defect wasn't checked systematically, but donors' levels deeper than 0.1 eV were 0.3 eV from measured ones on average, and anion vacancies' 0.5 eV; those tests had no larger supercell and no relaxation in the hybrid."}, "notes": ["Charges from +1 to −3 were calculated, in a supercell of 80 atoms whose images lie 10.5 Å apart. There, at one mean-value k-point, away from Γ, VASP relaxed 28 defect structures with PBEsol, and then, with r²SCAN, the best at each charge that the defect held. A relaxation stops, often at its first step in the second functional, once it is predicted to gain under 4 meV more in the first or 8 meV in the second, and that gain is counted. One that runs out of steps may have up to 50 meV left. The size correction (after Kumagai and Oba) uses a static permittivity of 5.3 to 6.4 by axis.", "Only the nearest neighbours are listed, so longer bonds may be left out.", "The remaining notes are on the crystal's structure and ground state.", "The gap in r²SCAN is typically 20 to 30% too narrow, by our tests."], "caution": "Some of these results are doubtful; see the notes after them.", "structure": {"cell": {"a": 8.885, "b": 5.501, "c": 4.856}, "sites": [["Si", "8b", 0.1768, 0.1506, 0], ["O", "4a", 0, 0.2108, 0.0513], ["N", "8b", 0.2183, 0.1241, 0.6552]], "relaxed_in": "r²SCAN", "starting_structure": "a measured one from the Crystallography Open Database"}, "values": {"host_band_gap_eV": 6.59, "stable_charges": null, "transition_levels": [{"charges": "+1/0", "above_valence_band_eV": 1.87, "below_conduction_band_eV": 4.72}, {"charges": "0/-1", "above_valence_band_eV": 3.3, "below_conduction_band_eV": 3.29}, {"charges": "-1/-2", "above_valence_band_eV": 3.88, "below_conduction_band_eV": 2.71}, {"charges": "-2/-3", "above_valence_band_eV": 4.52, "below_conduction_band_eV": 2.07}], "capture_of_a_carrier": {"charge_before": -1, "captures": "hole", "zero_phonon_line_eV": 3.3, "relaxation_energy_eV": 2.03, "mean_phonon_energy_meV": 57, "huang_rhys_factor": null, "classical_barrier_to_nonradiative_capture_eV": 0.2, "emission_peak_if_radiative_eV": 1.27, "emission_width_at_300_K_eV": 0.9}}, "ground_state": {"method": "r²SCAN", "program": "our DFT code", "energy_above_hull_meV_per_atom": 0, "magnetic_order": "none"}, "notes_on_the_results": {"notes": ["VASP then relaxed the perfect cell and five of the defect's structures in HSE06, on the same lattice. The perfect cell's atoms moved by up to 0.03 Å, which gained 0.02 eV, and the defect's structures were given the same moves beforehand. The valence-band top is the perfect cell's highest level, moved by r²SCAN's step from its k-point to the true top. The gap of 6.59 eV is HSE06's by our DFT code on r²SCAN's structure, less the 0.02 eV by which relaxing narrowed it at the cell's k-point.", "The study in r²SCAN has these doubts. A separate search, for the crystal's doping limits, found this defect lower in the first supercell, with a formation energy at the valence-band top of 7.79 eV at a charge of +2, 41.53 eV at −6 and 48.23 eV at −7. So which charges are stable isn't settled, nor is any level or energy that this undercuts. The hybrid started only from its structures, so a level beside a charge of +2, −6 and −7 isn't settled here either.", "With r²SCAN, VASP also relaxed the states that are stable or nearly so in a larger supercell, of 160 atoms whose images lie 13.2 Å apart, and corrected them likewise. That changed their energies by −0.13 eV at +1, −0.12 eV at 0, −0.08 eV at −1, −0.16 eV at −2 and −0.22 eV at −3. HSE06 wasn't run in that cell, and its energies at those charges are given the same changes.", "As the Fermi level rises through the gap, the defect's charge seems to go from +1 to 0, then −1, then −2, then −3. (+1/0) lies 1.87 eV above the valence-band top and 4.72 eV below the conduction-band bottom. (0/−1) lies 3.30 eV above the valence-band top and 3.29 eV below the conduction-band bottom. (−1/−2) lies 3.88 eV above the valence-band top and 2.71 eV below the conduction-band bottom. (−2/−3) lies 4.52 eV above the valence-band top and 2.07 eV below the conduction-band bottom.", "Counting from the valence-band top, the study from r²SCAN's energies, in HSE06's gap of 6.61 eV on r²SCAN's structure, has (+1/0) at 2.05 eV; (0/−1) at 3.36 eV; (−1/−2) at 3.73 eV; (−2/−3) at 4.59 eV.", "At a charge of +1, it has 3 N at 1.33 to 1.37 Å, where Si had 1 O at 1.62 Å and 3 N at 1.72 Å, and lies 0.7 Å off the site. At a charge of 0, with one unpaired electron and 63% of the atoms' spin on one N, it has 3 N at 1.40 Å, where Si had 1 O at 1.62 Å and 3 N at 1.72 Å, and lies 0.6 Å off the site. At a charge of −1, it has 1 O at 1.41 Å and 2 N at 1.47 to 1.50 Å, where Si had 1 O at 1.62 Å and 3 N at 1.72 Å, and lies 1.0 Å off the site. At a charge of −2, with one unpaired electron and 75% of the atoms' spin on one N, it has 2 N at 1.41 Å, where Si had 1 O at 1.62 Å and 3 N at 1.72 Å, and lies 1.3 Å off the site. At a charge of −3, it has 2 N at 1.44 to 1.53 Å, where Si had 1 O at 1.62 Å and 3 N at 1.72 Å, and lies 1.3 Å off the site, and one Si atom has moved 1.2 Å towards the defect's site.", "The defect's own relaxation in HSE06 gained 0.06 eV at +1, 0.02 eV at 0, 0.01 eV at −1, 0.03 eV at −2 and 0.06 eV at −3.", "At a charge of −1 the defect can capture a hole from the valence-band top, which frees 3.30 eV. The atoms then move, by 7.0 amu^½ Å in mass-weighted distance, and give 2.03 eV to phonons, so the emission peaks at 1.27 eV. Of that relaxation, 0.28 eV is the correction for the cell's size, mostly for the ions' polarisation beyond it. The motion and its forces are only those within the cell. By the forces that set off that motion, the phonons' mean energy is 57 meV, and so the Huang–Rhys factor is 36. That makes the band 0.80 eV wide at half its height in the cold, and 0.90 eV at 300 K. The two states' parabolas cross 0.20 eV up, which is the classical barrier to capture without light. Any error in HSE06's gap passes into these energies. Stiff modes rule the phonons' mean energy, and far softer ones the atoms' motion, so that Huang–Rhys factor can't be trusted. In our one test, HSE06 put the emission of C in GaN 0.6 eV too low.", "HSE06 often makes so wide a gap too narrow, by a few tenths of an eV or, in the widest, by over 2 eV, so levels may lie further from one edge or both than is given, and one just inside the true gap may be missed."]}, "run_times": {"this_property": ["Our DFT code, r²SCAN single point (10 atoms, 72 k-points): 4 s on 4 vCPUs (AMD EPYC).", "Our DFT code, HSE06 single point with band energies (10 atoms, 60 k-points, bands at 2 k-points): 28 s on 16 vCPUs (AMD EPYC).", "Our DFT code, r²SCAN single point with band energies (10 atoms, 180 k-points, bands at 4 k-points): 5 s on 4 vCPUs (AMD EPYC).", "Our DFT code, r²SCAN DFPT Γ-point phonons, permittivity and Born charges with their ground state (10 atoms, 72 k-points, further k-points of its own for the field's response): 14 s on 16 vCPUs (AMD EPYC).", "pydefect, finite-size charge corrections, 37 runs: 2 s each on 4 vCPUs, summing to 74 s.", "Its runs, timed or not, include those on the perfect crystal, and the semilocal search for the defect's structures."]}}